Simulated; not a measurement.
{"material": "amorphous Na₂Si₂O₅", "defect": "Cr in place of Si", "method": "These results are calculated by density functional theory, in the hybrid HSE06 unless a key names another functional. The film is modelled by 6 periodic cells, with no surface, which were chosen from 8 for a low energy, a wide gap and few dangling bonds. First the learned potential PET-MAD-S 1.6 quenched them from the melt at about 70 K/ps, with springs to keep hot anions from pairing. r²SCAN then aged each by keeping whichever of over 100 local disturbances lowered it, and r²SCAN+rVV10 relaxed it to zero stress. Plain r²SCAN then relaxed its atoms once more. Each site is a random Si atom of a cell. The film only relaxes about the defect, and isn't melted or annealed with it, so an impurity that was there during growth may be bonded otherwise. Our plane-wave PAW DFT code relaxed each charge at fixed volume and spin, first in r²SCAN (500 eV) from distorted starts and from the neighbouring charges' structures, and then in HSE06 (450 eV) from the best of those, at the k-point (¼, ¼, ¼), with Γ too for the band edges. Spin–orbit coupling and zero-point motion are left out. Charged cells have Kumagai and Oba's correction, and vertical levels that of Gake et al., both in our own code, with the film's dielectric constants from perturbation theory in r²SCAN, at Γ in one to three of its cells. A carrier that is trapped away from the defect gets a point charge of its own, even in a neutral cell. Where such a neutral has one pair and no spin, the defect's point charge is shifted by the dipole of the ions' moves. With a distant carrier the correction is rough, and can be off by more than the error stated below.", "known_error": "In our tests, mostly on vacancies, H and main-group guests in oxides and nitrides, a site's thermodynamic level in HSE06 moved by 0.05 eV in VASP at the same structures (root mean square), by 0.2 in a cell four times as large, and by 0.2 with 60% more starts, which moved a mean of six sites by 0.1. Most hardly moved, and a few by 1 eV or more. Those starts moved HSE06's vertical levels by 0.4 eV, and formation energies in both HSE06 and r²SCAN by 0.2, apart from two sites in Si₃N₄. Where we compared them, HSE06's gaps of such cells lay from about 1.5 eV under measured ones (SiO₂ and AlN) to about 1 over (Nb₂O₅), so whether a level near an edge is in a real film's gap isn't settled.", "check_against_measurements": "In HSE06, eleven vertical levels in amorphous oxides were 0.9 eV from measured absorption, photoemission and detrapping energies (root mean square), which misses our bar of 0.6, though an absorption also has the attraction that these leave out. The error in a change was 1.2 eV, against 2.1 for predicting none. HSE06's thermodynamic levels in two silicate glasses failed against redox potentials in melts: under 80% of pairs were in order, and changes were worse than predicting none. A melt compensates each charge and these cells don't, and the errors follow the defect's charge, by about 1 eV for each unit.", "warnings": ["Some of these results are doubtful; see the notes after them."], "definitions": "A level is the Fermi level at which two relaxed charges are equal in energy, whatever barrier lies between them. A vertical level keeps the atoms of its first charge, and has no attraction between electron and hole. Each method's edges are its own highest filled and lowest empty levels of the same cell with nothing added. They can be tail states, and they and the film's own traps can lie on the miscoordinated atoms that a fast quench leaves. U is the level at which a charge gains an electron less that at which it loses one. It is given only at sites where every carrier is on or beside the defect, and the spin on the Cr changes in both steps with no bond between anions made or broken, so its mean needn't be the difference of the mean levels. A carrier counts as spread if under about half of it lies in a sphere of 15 atoms' volume. So small a cell can't hold a shallow, hydrogen-like state. A state with no unpaired electron is spin-restricted. Some vertical levels' final states were also tried with two unpaired electrons, of parallel or opposed spins, and the lowest that is on or beside the defect counts. Each method has its own state of each charge, which is the lowest that it found before any correction, except that one with a spread carrier has to be 0.7 eV lower to count, and one with a carrier trapped elsewhere 0.5 eV. Charges that weren't tried can be lower, as the film itself can trap further carriers. A bond is any contact within 0.45 Å of the covalent radii's sum that no third atom bridges at over 80°. But two cations, or two anions, that have two N or O neighbours in common count as bonded only if they share a filled orbital near the gap. Formation energies have the Fermi level at the method's own valence edge, and exchange atoms with bcc Cr and Si. They leave out what the glass itself gained, where undoing the defect shows a gain. If the Cr held all the change, its formal valence would be the charge plus 4. An atom's spin or share is that in its Voronoi cell. Where a state lists contacts between the film's cations, two that have an N or O neighbour in common appear only if they share a filled orbital near the gap. A real bond can be missing from that list.", "charges_tried": ["+2", "+1", "0", "−1", "−2"], "site": "1 of 6", "place_angstrom": [3.49, 4.37, 2.73], "bonds_of_the_Si_that_was_there_in_r2scan": "O at 1.60, O at 1.60, O at 1.68, O at 1.72 Å", "the_host_cells_atoms_by_number_of_bonds_in_r2scan": {"Na": {"3": 1, "4": 3, "5": 14, "6": 6}, "O": {"2": 11, "3": 17, "4": 27, "5": 4, "6": 1}, "Si": {"4": 24}}, "structure_before_relaxing_made_from_the_r2scan_host": {"lattice_angstrom": [[12.011, 0.877, -0.035], [0.851, 10.772, -0.012], [-0.029, -0.018, 11.236]], "positions_angstrom": {"Na1": [7.62, 5.84, 0.8], "Na2": [4.38, 6.25, 11.84], "Na3": [0.44, 5.68, 6.76], "Na4": [9.49, 5.07, 7.86], "Na5": [1.37, 4.68, 10.1], "Na6": [3.37, 4.4, 6.81], "Na7": [8.81, 5.29, 3.95], "Na8": [2.99, 1.57, 0.55], "Na9": [11.95, 12.07, 7.56], "Na10": [4.65, 8.24, 6.2], "Na11": [1.61, 8.76, 6.43], "Na12": [2.65, 6.57, 4.48], "Na13": [12.1, 2.17, -1.08], "Na14": [5.91, 3.42, 10.38], "Na15": [7.43, 7.71, 9.42], "Na16": [8.22, 2.58, 5.24], "Na17": [9.99, 9.94, 6.75], "Na18": [7.41, 7.35, 6.47], "Na19": [9.39, 4.0, -0.16], "Na20": [5.84, 5.14, 4.78], "Na21": [8.21, 1.32, 0.25], "Na22": [3.17, 0.9, 8.67], "Na23": [13.35, 8.02, 1.17], "Na24": [2.75, 2.25, 4.67], "O25": [2.9, 6.75, 6.87], "O26": [1.02, 2.99, 0.22], "O27": [11.37, 6.9, 0.41], "O28": [0.86, 3.0, 5.67], "O29": [11.98, 9.86, 7.82], "O30": [2.44, 3.03, 2.46], "O31": [2.97, 10.06, 2.32], "O32": [6.03, 1.63, 2.39], "O33": [4.93, 4.0, 1.95], "O34": [5.46, 0.33, 7.29], "O35": [7.12, 3.8, 3.55], "O36": [1.44, 3.99, 8.05], "O37": [7.44, 8.08, 2.08], "O38": [8.1, 9.16, 7.69], "O39": [4.92, 1.45, 10.61], "O40": [9.59, 5.55, 1.85], "O41": [5.16, 1.25, 4.84], "O42": [7.55, 5.03, 6.58], "O43": [-0.01, 1.89, 2.36], "O44": [8.94, 8.11, 11.31], "O45": [8.95, 1.47, 7.12], "O46": [3.0, 8.96, 4.74], "O47": [6.07, 5.99, 10.39], "O48": [7.32, 3.4, 0.89], "O49": [5.43, 4.53, 8.25], "O50": [5.05, 10.17, 0.7], "O51": [12.51, 8.03, 5.18], "O52": [4.84, 8.09, 2.28], "O53": [6.32, 9.97, 3.37], "O54": [1.2, 10.86, 4.17], "O55": [10.55, 5.5, 5.42], "O56": [10.64, 9.71, 4.36], "O57": [11.06, 7.59, 2.88], "O58": [12.94, 9.41, 2.99], "O59": [3.64, 6.04, 9.37], "O60": [7.41, 0.73, 9.11], "O61": [3.64, 2.17, 6.77], "O62": [1.14, 6.76, 8.88], "O63": [2.75, 10.77, 10.45], "O64": [0.85, 8.82, 10.41], "O65": [2.97, 8.58, 8.86], "O66": [9.48, 9.9, 2.0], "O67": [9.66, 1.99, 9.76], "O68": [7.73, 3.33, 8.65], "O69": [10.6, 2.93, 4.62], "O70": [3.7, 4.48, 4.32], "O71": [10.75, 8.28, 9.52], "O72": [2.85, 5.65, 2.03], "O73": [6.28, 7.47, 4.47], "O74": [10.83, 11.92, 2.89], "O75": [7.56, 10.33, 0.49], "O76": [11.12, 3.67, 7.22], "O77": [6.26, 2.77, 6.53], "O78": [9.43, 5.98, 9.9], "O79": [1.09, 1.25, 7.94], "O80": [6.3, 9.84, 9.55], "O81": [3.18, 8.37, 0.29], "O82": [0.23, 4.48, 2.38], "O83": [5.69, 7.16, 7.97], "O84": [7.67, 0.48, 4.11], "Si85": [0.84, 2.69, 7.38], "Si86": [5.29, 6.03, 8.99], "Si87": [8.54, 1.85, 8.61], "Si88": [7.32, 10.38, 8.34], "Si89": [12.15, 8.95, 9.09], "Si90": [2.09, 9.58, 3.62], "Si91": [4.02, 9.2, 1.42], "Si92": [8.34, 9.1, 1.18], "Si93": [6.07, 0.66, 3.66], "Si94": [2.45, 9.25, 10.28], "Si95": [5.08, 1.65, 6.42], "Si96": [6.21, 8.36, 3.17], "Si97": [0.93, 3.14, 1.79], "Si98": [10.13, 7.22, 10.57], "Si99": [-0.75, 1.09, 3.53], "Si100": [6.15, 10.74, 10.91], "Si101": [11.22, 4.1, 5.61], "Si102": [11.81, 8.59, 3.91], "Si103": [9.86, 10.7, 3.35], "Si104": [6.78, 3.99, 7.48], "Si105": [10.98, 6.28, 1.92], "Si106": [2.73, 7.0, 8.41], "Si107": [6.43, 3.26, 2.22], "Cr108": [3.49, 4.37, 2.73]}}, "gap_in_hse06_ev": 5.46, "gap_in_r2scan_ev": 4.35, "levels": [{"charges": "+2/+1", "above_valence_edge_in_hse06_ev": 0.4, "below_conduction_edge_in_hse06_ev": 5.06, "above_valence_edge_in_r2scan_ev": 0.08}, {"charges": "+1/0", "above_valence_edge_in_hse06_ev": 1.94, "below_conduction_edge_in_hse06_ev": 3.53, "above_valence_edge_in_r2scan_ev": 1.45}, {"charges": "0/−1", "above_valence_edge_in_hse06_ev": 3.59, "below_conduction_edge_in_hse06_ev": 1.87, "above_valence_edge_in_r2scan_ev": 3.15}, {"charges": "−1/−2", "above_valence_edge_in_hse06_ev": 5.04, "below_conduction_edge_in_hse06_ev": 0.42, "above_valence_edge_in_r2scan_ev": 4.32}], "vertical_levels": [{"from_charge": "+2", "to_charge": "+1", "above_valence_edge_in_hse06_ev": 1.94, "below_conduction_edge_in_hse06_ev": 3.52}, {"from_charge": "+1", "to_charge": "+2", "above_valence_edge_in_hse06_ev": -1.1, "below_conduction_edge_in_hse06_ev": 6.56, "notes_on_hse06": ["Here it lies within the valence band."]}, {"from_charge": "+1", "to_charge": "0", "above_valence_edge_in_hse06_ev": 3.42, "below_conduction_edge_in_hse06_ev": 2.04}, {"from_charge": "0", "to_charge": "+1", "above_valence_edge_in_hse06_ev": 0.45, "below_conduction_edge_in_hse06_ev": 5.01}, {"from_charge": "0", "to_charge": "−1", "above_valence_edge_in_hse06_ev": 6.01, "below_conduction_edge_in_hse06_ev": -0.54, "notes_on_hse06": ["Here it lies within the conduction band."]}, {"from_charge": "−1", "to_charge": "0", "above_valence_edge_in_hse06_ev": 1.01, "below_conduction_edge_in_hse06_ev": 4.45}, {"from_charge": "−1", "to_charge": "−2", "above_valence_edge_in_hse06_ev": 6.63, "below_conduction_edge_in_hse06_ev": -1.17, "notes_on_hse06": ["Here it lies within the conduction band."]}, {"from_charge": "−2", "to_charge": "−1", "above_valence_edge_in_hse06_ev": 3.23, "below_conduction_edge_in_hse06_ev": 2.23}], "u_by_charge_in_hse06_ev": {"+1": 1.54, "0": 1.65, "−1": 1.45}, "states_in_hse06": [{"charge": "+2", "unpaired_electrons": 0, "lowest_of_the_charges_tried_at_fermi_levels": "below 0.40 eV", "formation_energy_in_r2scan_ev": 1.38, "correction_included_in_hse06_ev": 1.23, "bonds_of_the_added_Cr": "O at 1.57, O at 1.58, O at 1.67, O at 1.72 Å", "other_minima": [{"uncorrected_energy_over_this_in_hse06_ev": 0.18, "unpaired_electrons": 2, "carriers": "some trapped elsewhere in the film"}], "unpaired_electrons_tried_in_either_method": [0, 2], "starts": {"HSE06": 2, "r²SCAN": 15}, "largest_force_ev_per_angstrom": 0.017, "relaxed_positions_of_atoms_that_moved_over_0.15_angstrom": {"Na2": [4.22, 6.43, 11.7], "Na4": [9.56, 5.26, 7.72], "Na5": [1.07, 4.72, 10.12], "Na6": [3.37, 4.32, 7.22], "Na10": [4.71, 8.46, 6.45], "Na12": [2.92, 6.83, 4.61], "Na13": [11.99, 2.15, -0.98], "Na19": [9.2, 4.0, -0.48], "Na20": [6.02, 5.18, 4.91], "Na23": [12.6, 8.8, 0.95], "Na24": [2.24, 1.16, 5.42], "O29": [11.92, 9.79, 7.68], "O30": [2.31, 2.9, 2.58], "O32": [6.31, 1.52, 2.46], "O33": [4.95, 3.7, 2.04], "O36": [1.35, 3.9, 8.13], "O43": [-0.21, 1.89, 2.21], "O46": [3.03, 9.3, 4.83], "O51": [12.73, 7.95, 5.06], "O54": [1.19, 11.04, 4.13], "O57": [11.29, 7.68, 2.73], "O58": [13.03, 9.55, 3.02], "O64": [0.8, 8.97, 10.26], "O69": [10.54, 3.06, 4.53], "O72": [2.99, 5.44, 2.12], "O73": [6.12, 7.45, 4.46], "O79": [1.14, 1.18, 7.59], "O81": [3.01, 8.46, 0.31], "O84": [7.68, 0.27, 4.26], "Si90": [2.11, 9.76, 3.63], "Si107": [6.62, 3.13, 2.27], "Cr108": [3.52, 4.12, 2.79]}}, {"charge": "+1", "unpaired_electrons": 1, "carriers": "on or beside the defect", "lowest_of_the_charges_tried_at_fermi_levels": "above 0.40 eV and below 1.94 eV", "formation_energy_in_r2scan_ev": 1.46, "correction_included_in_hse06_ev": 0.35, "bonds_of_the_added_Cr": "O at 1.61, O at 1.61, O at 1.77, O at 1.83 Å", "atoms_with_most_spin": [{"atom": "Cr108", "spin": 0.97}], "unpaired_electrons_tried_in_either_method": [1], "starts": {"HSE06": 1, "r²SCAN": 13}, "largest_force_ev_per_angstrom": 0.044, "relaxed_positions_of_atoms_that_moved_over_0.15_angstrom": {"Na2": [4.33, 6.35, 11.74], "Na5": [1.12, 4.63, 10.08], "Na6": [3.4, 4.35, 7.09], "Na9": [11.9, 12.11, 7.85], "Na11": [1.97, 9.66, 6.79], "Na12": [2.65, 6.79, 4.74], "Na13": [11.86, 2.02, -0.56], "Na19": [9.17, 4.05, -0.41], "Na20": [5.99, 5.2, 4.84], "Na22": [3.11, 1.1, 8.71], "Na23": [13.04, 8.37, 1.07], "Na24": [2.53, 1.82, 4.74], "O30": [2.34, 2.93, 2.56], "O36": [1.48, 3.75, 8.13], "O43": [-0.14, 1.86, 2.26], "O46": [3.02, 9.12, 4.88], "O51": [12.5, 7.85, 5.12], "O57": [11.21, 7.67, 2.71], "O70": [3.73, 4.63, 4.32], "O79": [1.17, 1.05, 7.51], "Si85": [0.86, 2.58, 7.28]}}, {"charge": "0", "unpaired_electrons": 2, "carriers": "on or beside the defect", "lowest_of_the_charges_tried_at_fermi_levels": "above 1.94 eV and below 3.59 eV", "formation_energy_in_r2scan_ev": 2.91, "bonds_of_the_added_Cr": "O at 1.69, O at 1.70, O at 1.85, O at 1.89 Å", "atoms_with_most_spin": [{"atom": "Cr108", "spin": 1.79}], "other_minima": [{"uncorrected_energy_over_this_in_hse06_ev": 0.2, "unpaired_electrons": 2}], "unpaired_electrons_tried_in_either_method": [0, 2], "starts": {"HSE06": 2, "r²SCAN": 15}, "largest_force_ev_per_angstrom": 0.03, "relaxed_positions_of_atoms_that_moved_over_0.15_angstrom": {"O30": [2.34, 2.88, 2.46], "O33": [5.09, 4.06, 1.87], "O43": [-0.16, 1.88, 2.25]}}, {"charge": "−1", "unpaired_electrons": 3, "carriers": "on or beside the defect", "lowest_of_the_charges_tried_at_fermi_levels": "above 3.59 eV and below 5.04 eV", "formation_energy_in_r2scan_ev": 6.06, "correction_included_in_hse06_ev": 0.17, "bonds_of_the_added_Cr": "O at 1.70, O at 1.82, O at 1.83 Å", "atoms_with_most_spin": [{"atom": "Cr108", "spin": 2.88}], "unpaired_electrons_tried_in_either_method": [1, 3], "starts": {"HSE06": 2, "r²SCAN": 26}, "largest_force_ev_per_angstrom": 0.033, "relaxed_positions_of_atoms_that_moved_over_0.15_angstrom": {"Na2": [4.26, 5.99, 11.9], "Na3": [0.49, 5.72, 6.61], "Na4": [9.55, 4.9, 8.05], "Na5": [1.64, 4.7, 9.96], "Na8": [2.82, 1.43, 0.74], "Na9": [11.99, 12.09, 7.92], "Na10": [4.87, 8.51, 6.45], "Na11": [1.64, 9.06, 6.46], "Na12": [2.91, 6.98, 4.58], "Na13": [11.87, 2.17, -0.29], "Na14": [6.05, 3.32, 10.47], "Na16": [8.4, 2.51, 5.26], "Na19": [9.65, 4.0, 0.35], "Na20": [6.06, 5.28, 4.8], "Na21": [8.7, 1.36, 0.51], "Na22": [2.85, 1.33, 8.86], "Na23": [13.14, 8.17, 1.06], "Na24": [2.33, 1.26, 5.2], "O25": [3.06, 7.05, 6.79], "O26": [1.26, 3.04, 0.14], "O28": [0.9, 3.16, 5.46], "O31": [2.96, 10.13, 2.15], "O32": [6.18, 1.67, 2.56], "O33": [5.29, 4.15, 2.02], "O35": [7.34, 3.79, 3.66], "O36": [1.37, 3.85, 7.96], "O37": [7.34, 8.22, 2.04], "O40": [9.51, 5.85, 1.95], "O43": [-1.37, 1.48, 1.6], "O44": [8.97, 8.27, 11.28], "O46": [2.81, 9.66, 4.72], "O48": [7.54, 3.33, 0.97], "O50": [5.05, 10.01, 0.57], "O51": [12.75, 8.19, 5.13], "O53": [6.0, 10.06, 3.25], "O54": [1.1, 11.35, 3.57], "O55": [10.7, 5.74, 5.31], "O56": [10.52, 9.44, 4.42], "O57": [11.43, 7.59, 2.8], "O58": [12.85, 9.68, 2.99], "O59": [3.63, 6.04, 9.21], "O61": [3.72, 2.18, 6.92], "O62": [1.19, 6.76, 8.7], "O63": [2.5, 10.78, 10.43], "O64": [0.78, 8.69, 10.38], "O69": [10.58, 3.35, 4.18], "O70": [3.85, 4.92, 4.53], "O71": [10.75, 8.1, 9.4], "O72": [2.27, 5.3, 1.18], "O73": [6.25, 7.63, 4.48], "O74": [10.46, 11.9, 3.6], "O76": [11.08, 3.67, 6.89], "O78": [9.25, 5.99, 10.04], "O79": [1.12, 1.15, 7.34], "O82": [0.07, 4.25, 2.21], "O84": [7.39, 0.06, 4.32], "Si85": [0.76, 2.67, 7.1], "Si90": [1.94, 9.96, 3.44], "Si93": [5.94, 0.61, 3.73], "Si97": [1.5, 3.91, 1.45], "Si99": [-1.18, 1.25, 3.14], "Si101": [11.27, 4.29, 5.33], "Si103": [9.67, 10.52, 3.58], "Si107": [6.68, 3.27, 2.32], "Cr108": [3.8, 4.04, 3.07]}}, {"charge": "−2", "unpaired_electrons": 4, "carriers": "on or beside the defect", "lowest_of_the_charges_tried_at_fermi_levels": "above 5.04 eV", "formation_energy_in_r2scan_ev": 10.38, "correction_included_in_hse06_ev": 0.92, "bonds_of_the_added_Cr": "O at 1.80, O at 1.98, O at 1.99 Å", "atoms_with_most_spin": [{"atom": "Cr108", "spin": 3.66}], "other_minima": [{"uncorrected_energy_over_this_in_hse06_ev": 0.12, "unpaired_electrons": 4}, {"uncorrected_energy_over_this_in_hse06_ev": 0.34, "unpaired_electrons": 4}], "unpaired_electrons_tried_in_either_method": [0, 2, 4], "starts": {"HSE06": 4, "r²SCAN": 23}, "largest_force_ev_per_angstrom": 0.036, "relaxed_positions_of_atoms_that_moved_over_0.15_angstrom": {"Na2": [4.29, 5.89, 11.98], "Na4": [9.51, 4.87, 8.04], "Na5": [1.64, 4.76, 9.96], "Na7": [8.96, 5.24, 3.91], "Na8": [2.87, 1.48, 0.77], "Na9": [11.91, 12.17, 7.98], "Na10": [5.0, 8.53, 6.37], "Na11": [1.95, 9.63, 6.77], "Na12": [2.88, 7.06, 4.7], "Na13": [11.87, 2.2, -0.24], "Na14": [5.93, 3.35, 10.58], "Na18": [7.62, 7.27, 6.49], "Na19": [9.65, 4.0, 0.36], "Na20": [6.08, 5.34, 4.85], "Na21": [8.65, 1.39, 0.58], "Na22": [2.85, 1.36, 8.94], "Na23": [13.15, 8.15, 1.08], "Na24": [2.44, 1.74, 4.58], "O25": [3.1, 7.4, 6.82], "O26": [1.25, 3.04, 0.09], "O28": [0.86, 3.1, 5.49], "O32": [6.28, 1.64, 2.54], "O33": [5.22, 4.03, 1.87], "O34": [5.46, 0.21, 7.18], "O35": [7.27, 3.85, 3.63], "O36": [1.39, 3.84, 7.97], "O37": [7.37, 8.21, 1.98], "O39": [4.77, 1.4, 10.61], "O40": [9.54, 5.85, 1.9], "O43": [-1.39, 1.49, 1.64], "O44": [9.03, 8.32, 11.25], "O46": [2.82, 9.68, 4.77], "O48": [7.56, 3.35, 0.97], "O50": [5.06, 9.97, 0.57], "O51": [12.71, 8.05, 5.11], "O53": [6.05, 10.06, 3.21], "O54": [1.11, 11.37, 3.58], "O55": [10.63, 5.69, 5.41], "O56": [10.52, 9.4, 4.41], "O57": [11.42, 7.62, 2.73], "O58": [12.87, 9.68, 3.04], "O59": [3.64, 6.1, 9.12], "O62": [1.23, 6.83, 8.68], "O63": [2.46, 10.82, 10.57], "O64": [0.75, 8.71, 10.42], "O65": [2.98, 8.73, 9.02], "O69": [10.55, 3.33, 4.23], "O70": [3.92, 5.11, 4.8], "O71": [10.78, 8.13, 9.34], "O72": [2.24, 5.32, 1.07], "O73": [6.4, 7.66, 4.47], "O74": [10.48, 11.87, 3.63], "O76": [11.09, 3.62, 6.96], "O78": [9.25, 6.04, 9.98], "O79": [1.09, 1.12, 7.49], "O81": [3.03, 8.37, 0.37], "O82": [0.1, 4.26, 2.18], "O83": [5.87, 7.11, 7.97], "O84": [7.41, 0.05, 4.35], "Si85": [0.79, 2.63, 7.14], "Si90": [1.96, 9.97, 3.5], "Si94": [2.3, 9.28, 10.4], "Si97": [1.55, 3.9, 1.42], "Si99": [-1.18, 1.24, 3.17], "Si101": [11.24, 4.24, 5.4], "Si103": [9.67, 10.5, 3.6], "Si106": [2.8, 7.25, 8.33], "Si107": [6.62, 3.3, 2.27], "Cr108": [3.81, 4.19, 3.26]}}], "notes_on_the_results": {"warnings": ["HSE06 often shares a hole between two O in silica, as at five of our six sites of Al there, where spin resonance finds it on one."]}}